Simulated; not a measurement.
{"formula": "CaZn2Sn2", "space_group": "P2_1/m", "property": "relaxed structure and formation energy", "method": {"name": "r²SCAN", "program": "dft", "known_error": "On alloys and other crystals with few anions or none in our tests, it missed measured formation enthalpies by 0.05 eV per atom and volumes by 1.5% on average. Its competing phases and elements may have used any of our builds. Put on one zero, their energies agreed within 0.13 meV per atom in nine of ten, but about one magnetic run in fifty ended in another state."}, "notes": ["A learned potential took the relaxation's first steps, and DFT finished it. No distortion of lower symmetry was looked for, except any that an order of spins or orbitals brings, so the crystal may be unstable against one.", "The values with spin–orbit coupling rest on a further run, with no atom moved. All the others leave it out.", "The hull is built from a list of measured and predicted phases of these elements, in the same method. Most of those were relaxed by a learned potential and then loosely by DFT, which in a few left the potential's cell as it was.", "The states at the Fermi level are averaged over about 0.1 eV.", "A label such as Zn1 counts that element's sites, in the structure's order.", "The formation energy is relative to fcc Ca, hcp Zn and grey Sn.", "r²SCAN puts grey tin, the reference for Sn, about 0.1 eV per atom too far below white tin, the metal (against the real difference in Mehl et al., arXiv:2010.07168). So a metal's formation energy can be about 0.1 eV too high for each Sn atom, as our fit to measured intermetallics also finds, with a wide scatter. That changes its energy above the hull only where elemental Sn is a competing phase."], "values": {"formation_energy_eV_per_atom": -0.315, "energy_above_hull_meV_per_atom": 54, "cohesive_energy_eV_per_atom": 2.63, "band_gap_eV": 0.0, "states_at_fermi_level_per_eV_per_atom": 0.15, "unenhanced_sommerfeld_coefficient_mJ_per_K2_per_mol_of_atoms": 0.35, "density_g_per_cm3": 5.84, "volume_Å3_per_atom": 23.23, "magnetic_order": "none", "formation_energy_with_spin_orbit_eV_per_atom": -0.315, "band_gap_with_spin_orbit_eV": 0.0, "states_at_fermi_level_with_spin_orbit_per_eV_per_atom": 0.15, "dimensions_of_bonding": 3, "is_polar": false, "nearest_neighbours_Å": {"Zn–Sn": 2.58, "Ca–Zn": 3.35}, "neighbours": {"Ca": "7 Zn at 3.35 to 3.56 Å and 8 Sn at 3.42 to 3.77 Å [1 more Sn at 4.30 Å]", "Zn1": "5 Sn at 2.58 to 2.79 Å and 4 Ca (2 at 3.35 and 2 at 3.56 Å)", "Zn2": "4 Sn (1 at 2.72, 2 at 2.75 and 1 at 2.76 Å), 2 Zn at 2.84 Å and 3 Ca (1 at 3.36 and 2 at 3.54 Å)", "Sn1": "5 Zn at 2.58 to 2.76 Å and 4 Ca (2 at 3.42 and 2 at 3.52 Å)", "Sn2": "4 Zn (2 at 2.75, 1 at 2.77 and 1 at 2.79 Å), 4 Sn (2 at 3.19 and 2 at 3.24 Å) and 4 Ca (2 at 3.57, 1 at 3.64 and 1 at 3.77 Å) [distorted cuboctahedron]"}, "lowest_mixture_of_other_formulas": [{"formula": "CaZnSn", "space_group": "P6_3mc", "share_of_atoms": 0.549, "formation_energy_eV_per_atom": -0.59, "structure_is_from": "the Materials Project"}, {"formula": "Ca4Zn51", "space_group": "R-3", "share_of_atoms": 0.234, "formation_energy_eV_per_atom": -0.196, "structure_is_from": "the Materials Project"}, {"formula": "Sn", "share_of_atoms": 0.217}], "energy_above_that_mixture_meV_per_atom": 54}, "structure": {"cell": {"a": 4.643, "b": 4.444, "c": 11.259, "beta": 90.96}, "sites": [["Ca", "2e", 0.2125, 0.25, 0.2478], ["Zn", "2e", 0.2495, 0.25, 0.64], ["Zn", "2e", 0.8099, 0.25, 0.9973], ["Sn", "2e", 0.3099, 0.25, 0.8683], ["Sn", "2e", 0.7462, 0.25, 0.5043]], "relaxed_in": "r²SCAN", "before_relaxation": {"source": "a guess, made by putting other elements into another crystal's structure, and relaxing or resizing it with learned potentials", "space_group": "P2_1/m", "cell": {"a": 4.617, "b": 4.423, "c": 11.298, "beta": 90.78}, "sites": [["Ca", "2e", 0.2205, 0.25, 0.2414], ["Zn", "2e", 0.2411, 0.25, 0.6414], ["Zn", "2e", 0.8076, 0.25, 0.9981], ["Sn", "2e", 0.3055, 0.25, 0.8679], ["Sn", "2e", 0.7431, 0.25, 0.5043]]}}, "notes_on_the_results": {"notes": ["Another structure of this formula, one built by analogy with a form of BaZn₂Sn₂, in space group P4/nmm, lies 7 meV per atom above the crystal.", "The relaxed crystal is itself among the listed phases, one built by analogy with a form of SrZn₂Sn₂.", "No lower state came from starting with parallel spins.", "Its electrons could fill whole bands, but these overlap the next by at least 1.00 eV."]}, "run_times": {"relaxation_and_ground_state": ["The learned potential PET-MAD, first guess at the structure, which DFT may not use (10 atoms): 12 s on 4 vCPUs (AMD EPYC).", "r²SCAN single point, 2 runs (10 atoms): 11 s (144 k-points, light settings) and 14 s (36 k-points, spin-polarised) on 4 vCPUs (AMD EPYC).", "r²SCAN single point, 3 runs (10 atoms): from 8 s (144 k-points, spin-polarised, light settings) to 10 s (384 k-points) on 16 vCPUs (AMD EPYC), summing to 26 s.", "r²SCAN relaxation, 2 runs (10 atoms, 10 steps): 21 s (168 k-points) and 34 s (384 k-points) on 16 vCPUs (AMD EPYC).", "r²SCAN single point with band energies (10 atoms, 196 k-points, bands at 266 k-points): 10 s on 16 vCPUs (AMD EPYC).", "r²SCAN single point with density of states (10 atoms, 96 k-points, 768-point k-mesh for the density of states): 14 s on 16 vCPUs (AMD EPYC).", "r²SCAN+SOC single point with density of states (10 atoms, 96 k-points, 768-point k-mesh for the density of states): 32 s on 16 vCPUs (AMD EPYC).", "Together these used 39 vCPU-minutes."]}}